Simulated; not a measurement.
{"material": "amorphous Si₃N₄", "defect": "Fe in place of Si", "method": "These results are calculated by density functional theory, in the hybrid HSE06 unless a key names another functional. The film is modelled by 6 periodic cells, with no surface, which were chosen from 32 for a low energy, a wide gap and few dangling bonds. First learned NEP potentials quenched them from the melt at about 20 K/ps and a chosen density, with springs against gas molecules, and the learned PET-MAD-S 1.6 annealed those. r²SCAN then aged each by keeping whichever of over 100 local disturbances lowered it, and r²SCAN+rVV10 relaxed it to zero stress. Plain r²SCAN then relaxed its atoms once more. Each site is a random Si atom of a cell. The film only relaxes about the defect, and isn't melted or annealed with it, so an impurity that was there during growth may be bonded otherwise. Our plane-wave PAW DFT code relaxed each charge at fixed volume and spin, first in r²SCAN (500 eV) from distorted starts and from the neighbouring charges' structures, and then in HSE06 (450 eV) from the best of those, at Γ. Spin–orbit coupling and zero-point motion are left out. Charged cells have Kumagai and Oba's correction, and vertical levels that of Gake et al., both in our own code, with the film's dielectric constants from perturbation theory in r²SCAN, at Γ in one to three of its cells.", "known_error": "In our tests, mostly on vacancies, H and main-group guests in oxides and nitrides, a site's thermodynamic level in HSE06 moved by 0.05 eV in VASP at the same structures (root mean square), by 0.2 in a cell four times as large, and by 0.2 with 60% more starts, which moved a mean of six sites by 0.1. Most hardly moved, and a few by 1 eV or more. Those starts moved HSE06's vertical levels by 0.4 eV, and formation energies in both HSE06 and r²SCAN by 0.2, apart from two sites in Si₃N₄. Where we compared them, HSE06's gaps of such cells lay from about 1.5 eV under measured ones (SiO₂ and AlN) to about 1 over (Nb₂O₅), so whether a level near an edge is in a real film's gap isn't settled.", "check_against_measurements": "We found no measured level of an identified defect in an amorphous nitride. In HSE06, eleven vertical levels in amorphous oxides were 0.9 eV from measured absorption, photoemission and detrapping energies (root mean square), which misses our bar of 0.6, though an absorption also has the attraction that these leave out. The error in a change was 1.2 eV, against 2.1 for predicting none. HSE06's thermodynamic levels in two silicate glasses failed against redox potentials in melts: under 80% of pairs were in order, and changes were worse than predicting none. A melt compensates each charge and these cells don't, and the errors follow the defect's charge, by about 1 eV for each unit.", "definitions": "A level is the Fermi level at which two relaxed charges are equal in energy, whatever barrier lies between them. A vertical level keeps the atoms of its first charge, and has no attraction between electron and hole. Each method's edges are its own highest filled and lowest empty levels of the same cell with nothing added. They can be tail states, and they and the film's own traps can lie on the miscoordinated atoms that a fast quench leaves. U is the level at which a charge gains an electron less that at which it loses one. It is given only at sites where every carrier is on or beside the defect, and the spin on the Fe changes in both steps with no bond between anions made or broken, so its mean needn't be the difference of the mean levels. A carrier counts as spread if under about half of it lies in a sphere of 15 atoms' volume. So small a cell can't hold a shallow, hydrogen-like state. A state with no unpaired electron is spin-restricted. Each method has its own state of each charge, which is the lowest that it found, except that one with a spread carrier has to be 0.7 eV lower to count, and one with a carrier trapped elsewhere 0.5 eV. Charges that weren't tried can be lower, as the film itself can trap further carriers. A bond is any contact within 0.45 Å of the covalent radii's sum that no third atom bridges at over 80°. Formation energies have the Fermi level at the method's own valence edge, and exchange atoms with bcc Fe and Si. They leave out what the glass itself gained, where undoing the defect shows a gain. If the Fe held all the change, its formal valence would be the charge plus 4. An atom's spin or share is that in its Voronoi cell.", "charges_tried": ["+1", "0", "−1", "−2", "−3"], "site": "4 of 6", "place_angstrom": [8.9, 2.9, 5.45], "bonds_of_the_Si_that_was_there_in_r2scan": "N at 1.63, N at 1.73, N at 1.81, N at 1.84 Å", "the_host_cells_atoms_by_number_of_bonds_in_r2scan": {"N": {"2": 3, "3": 56, "4": 5}, "Si": {"4": 46, "5": 2}}, "structure_before_relaxing_made_from_the_r2scan_host": {"lattice_angstrom": [[10.895, -0.11, -0.23], [-0.111, 10.593, 0.037], [-0.231, 0.037, 10.568]], "positions_angstrom": {"N1": [8.18, 4.23, 0.93], "N2": [6.52, 0.1, 9.46], "N3": [7.82, 9.2, 4.79], "N4": [3.16, 2.53, 0.58], "N5": [0.16, 4.86, 8.09], "N6": [5.73, 0.32, 6.84], "N7": [5.23, 3.56, 2.25], "N8": [5.9, 0.13, 4.06], "N9": [1.57, 10.33, 7.78], "N10": [7.11, 6.58, 0.59], "N11": [5.29, 4.15, 7.15], "N12": [2.09, 9.65, 10.44], "N13": [7.27, 9.54, 2.02], "N14": [4.32, 7.58, 6.56], "N15": [3.23, 3.65, 5.17], "N16": [2.48, 4.24, 2.72], "N17": [7.47, 2.34, 8.16], "N18": [1.25, 0.19, 2.22], "N19": [9.86, 2.35, 6.88], "N20": [9.54, 6.27, 9.98], "N21": [8.59, 1.46, 0.4], "N22": [4.88, 6.47, 9.06], "N23": [1.02, 7.09, 6.51], "N24": [9.58, 3.28, 4.01], "N25": [4.81, 5.26, 4.49], "N26": [6.9, 1.74, 2.34], "N27": [1.92, 1.7, 6.45], "N28": [6.91, 8.38, 7.76], "N29": [8.71, 10.39, 7.96], "N30": [4.51, 9.2, 8.72], "N31": [4.66, 8.19, 0.63], "N32": [4.71, 6.1, 1.79], "N33": [8.92, 7.16, 2.11], "N34": [7.29, 5.13, 8.63], "N35": [2.18, 9.92, 4.8], "N36": [9.76, 3.53, 9.56], "N37": [10.87, 2.75, 1.55], "N38": [7.17, 5.26, 3.31], "N39": [8.37, 8.78, 10.25], "N40": [5.85, 2.62, 10.38], "N41": [7.79, 4.11, 5.99], "N42": [1.22, 1.8, 4.05], "N43": [1.27, 2.48, 8.97], "N44": [5.33, 8.03, 3.6], "N45": [9.33, 7.93, 6.5], "N46": [3.6, 4.05, 9.38], "N47": [-0.28, 8.82, 8.97], "N48": [2.66, 8.55, 2.48], "N49": [1.31, 4.8, 0.21], "N50": [10.42, 10.21, 5.78], "N51": [2.99, 6.85, 4.39], "N52": [9.47, 0.51, 3.03], "N53": [5.72, 2.46, 4.88], "N54": [2.82, 5.52, 7.28], "N55": [0.02, 5.5, 2.73], "N56": [2.38, 7.81, 8.79], "N57": [3.78, 1.49, 3.0], "N58": [8.13, 1.24, 5.53], "N59": [3.88, 1.31, 8.79], "N60": [9.49, 5.95, 4.81], "N61": [0.95, 4.51, 5.32], "N62": [0.29, 7.95, 4.06], "N63": [0.25, 8.2, 1.18], "N64": [6.75, 6.78, 5.57], "Si65": [7.53, 9.54, 8.91], "Si66": [2.08, 3.61, 10.06], "Si67": [6.29, 0.96, 5.51], "Si68": [5.5, 5.11, 2.94], "Si69": [5.27, 7.87, 7.98], "Si70": [10.62, 7.15, 2.35], "Si71": [8.03, 5.71, 1.96], "Si72": [4.94, 7.01, 5.02], "Si73": [5.34, 6.65, 0.23], "Si74": [1.35, 0.1, 6.06], "Si75": [7.65, 8.09, 6.18], "Si76": [7.79, 5.53, 4.99], "Si77": [4.2, 5.05, 8.19], "Si78": [5.13, 0.16, 8.33], "Si79": [10.46, 7.28, 5.35], "Si80": [6.63, 3.06, 1.33], "Si81": [-0.21, 3.17, 8.38], "Si82": [4.85, 3.74, 5.55], "Si83": [8.1, 0.59, 1.91], "Si84": [1.75, 2.88, 5.28], "Si85": [2.38, 0.58, 3.5], "Si86": [2.02, 8.28, 4.08], "Si87": [7.11, 1.65, 9.69], "Si88": [3.44, 8.7, 9.91], "Si89": [10.62, 5.05, 9.49], "Si90": [6.99, 3.97, 7.55], "Si91": [9.89, 9.35, 7.28], "Si92": [9.53, 2.9, 0.5], "Si93": [7.93, 5.56, 10.0], "Si94": [7.91, 8.21, 1.15], "Si95": [9.12, -0.08, 4.68], "Si96": [0.98, 4.37, 1.87], "Si97": [1.35, 9.15, 8.96], "Si98": [4.19, 7.75, 2.26], "Si99": [2.68, 7.22, 7.19], "Si100": [3.54, 2.98, 2.14], "Si101": [11.0, 1.32, 2.58], "Si102": [2.93, 5.1, 4.26], "Si103": [5.48, 1.63, 3.37], "Si104": [6.51, 9.3, 3.63], "Si105": [1.56, 9.36, 1.39], "Si106": [1.18, 5.39, 6.84], "Si107": [2.27, 1.35, 8.1], "Si108": [10.42, 4.69, 4.07], "Si109": [8.53, 1.32, 7.27], "Si110": [9.9, 7.98, 10.1], "Si111": [4.21, 2.55, 9.93], "Fe112": [8.9, 2.9, 5.45]}}, "gap_in_hse06_ev": 4.14, "gap_in_r2scan_ev": 3.26, "levels": [{"charges": "+1/0", "above_valence_edge_in_hse06_ev": 0.35, "below_conduction_edge_in_hse06_ev": 3.79, "above_valence_edge_in_r2scan_ev": -0.45, "notes_on_hse06": ["Here a carrier lies mainly on the film's atoms beyond the defect's first neighbours at charge +1 and 0, in a trap that the film has anyway or that the defect made."]}, {"charges": "0/−1", "above_valence_edge_in_hse06_ev": 0.74, "below_conduction_edge_in_hse06_ev": 3.4, "above_valence_edge_in_r2scan_ev": 0.27, "notes_on_hse06": ["Here a carrier lies mainly on the film's atoms beyond the defect's first neighbours at charge 0, in a trap that the film has anyway or that the defect made."]}, {"charges": "−1/−2", "above_valence_edge_in_hse06_ev": 2.18, "below_conduction_edge_in_hse06_ev": 1.96, "above_valence_edge_in_r2scan_ev": 1.87}, {"charges": "−2/−3", "above_valence_edge_in_hse06_ev": 3.92, "below_conduction_edge_in_hse06_ev": 0.22, "above_valence_edge_in_r2scan_ev": 3.22, "notes_on_hse06": ["Here a carrier lies mainly on the film's atoms beyond the defect's first neighbours at charge −3, in a trap that the film has anyway or that the defect made."]}], "vertical_levels": [{"from_charge": "−1", "to_charge": "−2", "above_valence_edge_in_hse06_ev": 2.86, "below_conduction_edge_in_hse06_ev": 1.28}, {"from_charge": "−2", "to_charge": "−1", "above_valence_edge_in_hse06_ev": 1.51, "below_conduction_edge_in_hse06_ev": 2.63}], "states_in_hse06": [{"charge": "+1", "unpaired_electrons": 3, "carriers": "some trapped elsewhere in the film", "lowest_of_the_charges_tried_at_fermi_levels": "below 0.35 eV", "formation_energy_in_r2scan_ev": 4.07, "correction_included_in_hse06_ev": 0.38, "bonds_of_the_added_Fe": "N at 1.90, N at 1.93, N at 2.04, N at 2.05 Å", "atoms_with_most_spin": [{"atom": "Fe112", "spin": 4.1}, {"atom": "N6", "spin": -0.78, "from_the_added_atom_angstrom": 4.4, "bonds": "Si at 1.65, Si at 1.68 Å"}, {"atom": "N34", "spin": -0.76, "from_the_added_atom_angstrom": 4.4, "bonds": "Si at 1.67, Si at 1.70 Å"}, {"atom": "N41", "spin": 0.23, "from_the_added_atom_angstrom": 1.9, "bonds": "Si at 1.70, Si at 1.71, Fe at 1.90 Å"}], "other_minima": [{"uncorrected_energy_over_this_in_hse06_ev": 0.0, "unpaired_electrons": 5}, {"uncorrected_energy_over_this_in_hse06_ev": 0.29, "unpaired_electrons": 3}, {"uncorrected_energy_over_this_in_hse06_ev": 0.3, "unpaired_electrons": 5}, {"uncorrected_energy_over_this_in_hse06_ev": 0.63, "unpaired_electrons": 1}, {"uncorrected_energy_over_this_in_hse06_ev": 1.32, "unpaired_electrons": 1, "carriers": "on or beside the defect"}], "unpaired_electrons_tried_in_either_method": [1, 3, 5], "starts": {"HSE06": 9, "r²SCAN": 34}, "largest_force_ev_per_angstrom": 0.035, "relaxed_positions_of_atoms_that_moved_over_0.15_angstrom": {"N10": [7.04, 6.71, 0.41], "N24": [9.31, 3.83, 3.56], "N33": [8.96, 6.89, 2.08], "N34": [7.24, 4.96, 8.85], "N41": [7.78, 4.25, 6.07], "N55": [0.2, 5.58, 2.76], "N61": [0.73, 4.33, 5.48], "Si71": [8.58, 5.12, 2.5], "Si93": [7.88, 5.6, 10.25], "Si94": [7.91, 8.02, 1.2], "Si102": [3.06, 5.15, 4.14], "Si108": [10.52, 4.86, 4.1], "Fe112": [8.97, 3.0, 5.26]}}, {"charge": "0", "unpaired_electrons": 4, "carriers": "some trapped elsewhere in the film", "lowest_of_the_charges_tried_at_fermi_levels": "above 0.35 eV and below 0.74 eV", "formation_energy_in_r2scan_ev": 3.63, "bonds_of_the_added_Fe": "N at 1.89, N at 1.94, N at 2.05, N at 2.06 Å", "atoms_with_most_spin": [{"atom": "Fe112", "spin": 4.08}, {"atom": "N6", "spin": -0.72, "from_the_added_atom_angstrom": 4.4, "bonds": "Si at 1.65, Si at 1.68 Å"}, {"atom": "N41", "spin": 0.26, "from_the_added_atom_angstrom": 1.9, "bonds": "Si at 1.71, Si at 1.73, Fe at 1.89 Å"}, {"atom": "N24", "spin": 0.2, "from_the_added_atom_angstrom": 1.9, "bonds": "Si at 1.68, Si at 1.81, Fe at 1.94 Å"}], "other_minima": [{"uncorrected_energy_over_this_in_hse06_ev": 0.0, "unpaired_electrons": 6}, {"uncorrected_energy_over_this_in_hse06_ev": 1.09, "unpaired_electrons": 2, "carriers": "on or beside the defect"}], "unpaired_electrons_tried_in_either_method": [0, 2, 4, 6], "starts": {"HSE06": 3, "r²SCAN": 23}, "largest_force_ev_per_angstrom": 0.021, "relaxed_positions_of_atoms_that_moved_over_0.15_angstrom": {"N10": [7.03, 6.69, 0.41], "N24": [9.3, 3.83, 3.55], "N33": [8.96, 6.87, 2.08], "N34": [7.22, 4.93, 8.85], "N55": [0.23, 5.58, 2.77], "N61": [0.72, 4.32, 5.48], "Si71": [8.57, 5.1, 2.48], "Si93": [7.84, 5.58, 10.15], "Si94": [7.91, 7.99, 1.19], "Si102": [3.06, 5.14, 4.12], "Si108": [10.52, 4.86, 4.09], "Fe112": [8.97, 3.01, 5.27]}}, {"charge": "−1", "unpaired_electrons": 5, "carriers": "on or beside the defect", "lowest_of_the_charges_tried_at_fermi_levels": "above 0.74 eV and below 2.18 eV", "formation_energy_in_r2scan_ev": 3.89, "correction_included_in_hse06_ev": 0.06, "bonds_of_the_added_Fe": "N at 1.89, N at 1.95, N at 2.04, N at 2.06 Å", "atoms_with_most_spin": [{"atom": "Fe112", "spin": 4.08}, {"atom": "N41", "spin": 0.26, "from_the_added_atom_angstrom": 1.9, "bonds": "Si at 1.70, Si at 1.74, Fe at 1.89 Å"}, {"atom": "N24", "spin": 0.18, "from_the_added_atom_angstrom": 1.9, "bonds": "Si at 1.68, Si at 1.81, Fe at 1.95 Å"}, {"atom": "N19", "spin": 0.13, "from_the_added_atom_angstrom": 2.1, "bonds": "Si at 1.66, Si at 1.69, Fe at 2.06 Å"}], "unpaired_electrons_tried_in_either_method": [1, 3, 5], "starts": {"HSE06": 1, "r²SCAN": 31}, "largest_force_ev_per_angstrom": 0.04, "relaxed_positions_of_atoms_that_moved_over_0.15_angstrom": {"N10": [7.03, 6.7, 0.42], "N24": [9.3, 3.84, 3.55], "N33": [8.97, 6.87, 2.08], "N34": [7.23, 5.0, 8.82], "N55": [0.23, 5.58, 2.78], "N61": [0.74, 4.34, 5.47], "Si71": [8.57, 5.1, 2.48], "Si93": [7.85, 5.6, 10.15], "Si94": [7.92, 8.0, 1.19], "Si102": [3.07, 5.14, 4.14], "Si108": [10.51, 4.86, 4.1], "Fe112": [8.91, 2.98, 5.25]}}, {"charge": "−2", "unpaired_electrons": 4, "carriers": "on or beside the defect", "lowest_of_the_charges_tried_at_fermi_levels": "above 2.18 eV and below 3.92 eV", "formation_energy_in_r2scan_ev": 5.77, "correction_included_in_hse06_ev": 0.54, "bonds_of_the_added_Fe": "N at 1.94, N at 1.98, N at 2.08, N at 2.26 Å", "atoms_with_most_spin": [{"atom": "Fe112", "spin": 3.6}, {"atom": "N41", "spin": 0.11, "from_the_added_atom_angstrom": 1.9, "bonds": "Si at 1.67, Si at 1.70, Fe at 1.94 Å"}], "unpaired_electrons_tried_in_either_method": [0, 2, 4], "starts": {"HSE06": 1, "r²SCAN": 22}, "largest_force_ev_per_angstrom": 0.016, "relaxed_positions_of_atoms_that_moved_over_0.15_angstrom": {"N6": [5.59, 0.26, 6.79], "N10": [7.03, 6.7, 0.41], "N19": [9.99, 2.23, 6.9], "N24": [9.32, 3.87, 3.43], "N33": [8.98, 6.87, 2.07], "N34": [7.2, 4.99, 8.82], "N41": [7.72, 4.26, 6.06], "N55": [0.3, 5.61, 2.79], "N58": [8.09, 1.06, 5.57], "N61": [0.8, 4.38, 5.43], "Si71": [8.54, 5.11, 2.46], "Si93": [7.84, 5.59, 10.14], "Si94": [7.93, 7.99, 1.18], "Si108": [10.49, 4.85, 4.09], "Fe112": [8.81, 2.96, 5.12]}}, {"charge": "−3", "unpaired_electrons": 5, "carriers": "some trapped elsewhere in the film", "lowest_of_the_charges_tried_at_fermi_levels": "above 3.92 eV", "formation_energy_in_r2scan_ev": 8.99, "correction_included_in_hse06_ev": 1.44, "bonds_of_the_added_Fe": "N at 1.95, N at 1.97, N at 2.09, N at 2.24 Å", "atoms_with_most_spin": [{"atom": "Fe112", "spin": 3.6}, {"atom": "Si80", "spin": 0.45, "from_the_added_atom_angstrom": 4.4, "bonds": "N at 1.71, N at 1.71, N at 1.76 Å"}, {"atom": "N1", "spin": 0.15, "from_the_added_atom_angstrom": 4.5, "bonds": "Si at 1.72, Si at 1.78, Si at 1.82 Å"}, {"atom": "N41", "spin": 0.11, "from_the_added_atom_angstrom": 1.9, "bonds": "Si at 1.67, Si at 1.70, Fe at 1.95 Å"}], "other_minima": [{"uncorrected_energy_over_this_in_hse06_ev": 0.01, "unpaired_electrons": 3}, {"uncorrected_energy_over_this_in_hse06_ev": 0.74, "unpaired_electrons": 3, "carriers": "on or beside the defect"}], "unpaired_electrons_tried_in_either_method": [1, 3, 5], "starts": {"HSE06": 5, "r²SCAN": 27}, "largest_force_ev_per_angstrom": 0.013, "relaxed_positions_of_atoms_that_moved_over_0.15_angstrom": {"N1": [8.59, 4.38, 0.87], "N6": [5.6, 0.23, 6.81], "N7": [5.1, 3.42, 2.44], "N10": [7.08, 6.75, 0.39], "N19": [9.98, 2.25, 6.87], "N24": [9.34, 3.87, 3.44], "N33": [8.97, 6.95, 2.09], "N34": [7.23, 5.02, 8.85], "N41": [7.72, 4.27, 6.07], "N55": [0.26, 5.64, 2.78], "N58": [8.07, 1.07, 5.58], "N61": [0.82, 4.38, 5.41], "Si71": [8.6, 5.13, 2.42], "Si80": [6.48, 3.07, 1.4], "Si93": [7.93, 5.62, 10.14], "Si94": [7.94, 8.04, 1.17], "Si102": [3.07, 5.12, 4.15], "Si108": [10.5, 4.85, 4.09], "Fe112": [8.8, 2.97, 5.11]}}]}